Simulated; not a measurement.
{"formula": "Ca2In5Bi", "space_group": "Pbam", "property": "electric field gradients and quadrupole couplings", "method": {"name": "r²SCAN", "program": "dft", "known_error": "In our tests on 74 crystals, 83 quadrupole couplings of various elements lay typically 10% from the measured ones, and within 25% four times in five, though small ones can be far off."}, "notes": ["The gradients are for atoms at rest. Vzz is the tensor's principal value of largest size. A coupling is the size of eQVzz/h, for the isotope's tabulated quadrupole moment Q (Stone, IAEA, INDC(NDS)-0833, 2021, and for Bi arXiv:2503.19488). A site's number counts its element's sites in the structure's order. The gradients are calculated with harder PAW data than usual, which can change the gradients at elements other than Bi by about a tenth.", "Spin–orbit coupling is left out, which can move the gradients at and beside In and Bi. In our tests it moved some heavy elements' by next to nothing, and Bi's in Bi₂Se₃ by over half."], "caution": "Some of these results are doubtful; see the notes after them.", "structure": {"cell": {"a": 6.764, "b": 13.533, "c": 4.681}, "sites": [["Ca", "4g", 0.2303, 0.3799, 0], ["In", "2b", 0, 0, 0.5], ["In", "4g", 0.2217, 0.1345, 0], ["In", "4h", 0.0249, 0.7531, 0.5], ["Bi", "2d", 0, 0.5, 0.5]], "relaxed_in": "r²SCAN", "starting_structure": "a calculated one from the Alexandria database"}, "values": {"sites": {"Ca": {"Vzz_1e21_V_per_m2": 0.41, "asymmetry": 0.08, "isotope": "43Ca", "quadrupole_coupling_size_MHz": 0.409, "highest_NQR_line_MHz": 0.088}, "In1": {"Vzz_1e21_V_per_m2": 8.03, "asymmetry": 0.17, "isotope": "115In", "quadrupole_coupling_size_MHz": 150, "highest_NQR_line_MHz": 24.9}, "In2": {"Vzz_1e21_V_per_m2": 5.47, "asymmetry": 0.95, "isotope": "115In", "quadrupole_coupling_size_MHz": 102, "highest_NQR_line_MHz": 15.7}, "In3": {"Vzz_1e21_V_per_m2": 7.28, "asymmetry": 0.37, "isotope": "115In", "quadrupole_coupling_size_MHz": 136, "highest_NQR_line_MHz": 22.4}, "Bi": {"Vzz_1e21_V_per_m2": 61.8, "asymmetry": 0.33, "Vzz_axis": "at 89° to its shortest bond (to Ca)", "isotope": "209Bi", "quadrupole_coupling_size_MHz": 630, "highest_NQR_line_MHz": 104}}}, "ground_state": {"method": "r²SCAN", "program": "dft", "energy_above_hull_meV_per_atom": 50, "magnetic_order": "none"}, "notes_on_the_results": {"notes": ["By Löwdin's projections, Bi's p orbital along the axis of Vzz holds 0.93 electrons, and the two across it 1.20 each on average. These counts move charge from anions to cations, so they compare only between sites with like neighbours, and to about 0.03 electron. In our tests such counts followed large changes of a gradient, but not always those of about 10%.", "At Ca, In1, In2 and In3, a coarser mesh of k-points may change the gradient by up to a quarter, or by 0.04 × 10²¹ V/m² where it is small.", "Where the asymmetry is near 1, Vzz's sign and axis say little."]}, "run_times": {"this_property": ["r²SCAN single point with electric field gradients, 2 runs (16 atoms, 800 eV cutoff): 39 s (216 k-points) and 67 s (448 k-points) on 16 vCPUs (AMD EPYC).", "r²SCAN single point (16 atoms, 216 k-points): 17 s on 16 vCPUs (AMD EPYC).", "Together these used 33 vCPU-minutes."]}}